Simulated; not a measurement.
{"film": "amorphous In–W–Zn oxide (In:W:Zn = 3:1:2)", "defect": "an oxygen vacancy", "series": "Oxygen vacancies in amorphous In–W–Zn oxide (In:W:Zn = 3:1:2), from site to site", "method": "Plane-wave PAW DFT in our DFT code, at the one k-point (¼, ¼, ¼) and at the film's own fixed lattice. r²SCAN found the structures, with the middle of a smooth cutoff at 330 eV in the searches and then at 540 eV. HSE06, DD-PBE0 and HISS are single points at those structures, at 510 eV. DD-PBE0 has 1/ε∞ = 0.254 of exact exchange, by the film's calculated ε∞, and HISS is a double range-separated hybrid. An even number of electrons was relaxed without spin, and then tested for a lower magnetic state in r²SCAN, but in the hybrids' single points only at saddles with a narrow gap, and where W has about a fifth or more of r²SCAN's highest filled level. \"HSE06, relaxed\" is no single point, but has each structure converged again in HSE06. At each charge DFT relaxed starting structures about the site, and for a full shell that stayed there a learned potential proposed more. The lowest form at the site was taken, which needn't be the lowest in the cell. Where hops were searched, it then settled, step by step, into any lower minimum that it reaches with its electrons kept, either over less than 0.2 eV or, if that minimum is no hop away, by a way no higher than its lowest hop. Values are for the settled form unless they say otherwise. No search was made for single electrons on one or two W ions, which r²SCAN may not hold. A vacancy lies at that O site of the perfect film which is left over when all O are matched to those by the least movement, so it can move while trapped electrons stay on some of the same metals. An ionised one often settles at another site, and its main level then includes that move. Annealing, which wasn't done, would let an ionised one find lower sites and the glass close up further about it, and so raise its levels. Where no other start held two electrons, some moved metals or an O by 1 to 3 Å to make room for them, and how fast such a form arises is unknown. A formation energy has the Fermi level at the conduction edge, counts O from ½O₂ and H from ½H₂ at rest, and has Kumagai and Oba's correction for a charge's images. A level (q/q′) is the Fermi level at which those charges tie. Levels are counted from the same method's conduction edge in the perfect cell, with its atoms at rest, so a negative one is in the gap and a positive one in the band. That edge is at Γ, from a 2×2×2 mesh. Electrons that spread over more than a quarter of the atoms are the band's, and give no value. Atoms' shares and charges, lengths and harmonic wavenumbers are r²SCAN's. A free energy adds the ideal gas and three modes for each atom that comes or goes, and no other change in the film's vibrations or edges. To see whether the glass itself had relaxed, each full shell's form was undone, with any missing O put back in the best of up to 25 holes. A form one hop away wasn't, and may include such a gain. It's the end of one of the lowest few hops, and others may end lower. A metal counts as bonded to O and to H within 2.65 and 2.45 Å for In, 2.55 and 2.25 Å for W and 2.5 and 2.25 Å for Zn. A bond to O is broken or made if it passes that by 0.15 Å on both sides. Coordinates are in Å from the O, the vacant site, the H or the middle of two H.", "film's_making": "The film is modelled by 6 cubic and periodic cells of 155 atoms, with no surface and no hydrogen of their own. They're fully oxidised (In at +3, W at +6, Zn at +2), so no cation dopes them, and they have no carriers. A learned potential cooled each from a melt, at 30 K/ps from 1,900 to 700 K, at no pressure. Its cations began mixed at random, and cells so small can't show whether they would separate. r²SCAN relaxed the cells to zero pressure, though a cube keeps a shear stress, mostly of 1 to 2 GPa, and aged them: it put a vacancy (neutral, and +2) or a proton at each O, or a hydride beside each metal atom, relaxed, undid that and relaxed again, and kept forms that were over 0.04 eV lower with no O–O or metal–metal bond. A wider search can still find lower ones. A sputtered or ALD film isn't made so, and its structure may differ.", "known_errors": "A random sample of defects was repeated, across some tens of amorphous oxides of In or Sn with various other cations. At the same structures, 34 r²SCAN levels differed in VASP by 0.03 eV, and 70 formation energies by 0.05 (root mean squares; 2 and 4% of the gap). From each method's conduction edge, 136 levels lay on average 0.53 eV higher in r²SCAN than in the RPA with G₀W₀'s edge, and 0.38 higher in HSE06 (20 and 14% of G₀W₀'s gap). DD-PBE0's and HISS's differed from the RPA's by 2 and 4% of it (root mean squares), though their gaps are 19 and 23% wider. None of those was a one-electron level, or that of a hydroxyl's own search. The following tests are of the same methods in amorphous In–Ga–Zn oxides, and not in this film. At 34 sites r²SCAN's search was repeated with twice the effort and another seed. Of their 60 forms, 49 kept their energy within 0.05 eV. Seven came out lower, by up to 0.4 eV (about 30% of r²SCAN's gap), and four higher, by up to 0.75. Forms in five compositions were relaxed again in cells eight times as large, in r²SCAN at the lower cutoff and with no new search. Some bare vacancies then gave their electrons to the band, and fell by 0.4 to 1.5 eV (30% of r²SCAN's gap or more), so the small cell can hold forms that a film wouldn't. They were all three neutral ones whose filled level lay within 0.3 eV of the conduction edge, three of 13 from there to 0.7, and seven of nine at +1 within 0.6, but none of 13 deeper forms. With electrons kept at the defect, 39 levels moved by 0.05 eV (root mean square; 4% of that gap), and 81 formation energies by 0.06, but 20 others, in which more than five atoms move over 0.5 Å, by 0.18 (15%). Where the ionised vacancy barely stays at its site, how far it settles depends on the search. ", "lab_check": "Nothing that this method gives for defects in this film has been checked against measurements. Against six measured amorphous oxides with Sn or Mg, HSE06's gaps were on average 31% too narrow, and HISS's and DD-PBE0's 12 and 15% off (root mean squares). What follows is of the same method in oxides of In, Ga and Zn alone. We found no measured thermodynamic level or formation energy of this defect in an amorphous film, so those and their trends with composition are unchecked. In crystalline ZnO, each method makes the vacancy deep, with no stable +1 charge, as is observed. Its filled level's depth there was 32% (1.0 eV) less than its absorption peak's energy in HSE06, which misses our bar of 0.8 eV, and 9 to 11% less in DD-PBE0 and HISS. With no bar set, 53 neutral vacancies' filled levels in amorphous InGaZnO₄ were compared with the mean optical depths of states in two sorts of transistor, which were put down to vacancies only by comparison with DFT. On average HSE06's were 17 and 31% too shallow, DD-PBE0's 36 and 13% too deep, and HISS's within 15%. HSE06's gap of amorphous InGaZnO₄ is 21% under measured ones, and DD-PBE0's and HISS's are 8 to 9% over.", "cell": {"atoms": "In30 W10 Zn20 O95", "side_Å": 12.55, "film's_density_g/cm³": 6.67}, "site": "cell 6, site 124 (In2W), an O that was chosen at random, apart from its cell's others", "that_O_in_the_perfect_film": {"its_metals_(and_how_many_O_each_has)": "W at 2.00 Å (6 O), In at 2.08 Å (5 O), In at 2.10 Å (5 O)", "Bader_charge_e": -1.26, "electron's_potential_energy_over_the_mean_at_O_eV": -0.18, "atoms_within_3.5_Å_xyz": "O 0.00 0.00 0.00; W -0.09 -0.15 1.99; In -1.61 -0.02 -1.31; In 1.65 0.42 -1.23; O 1.21 1.07 2.04; O -1.57 -1.43 1.59; O 0.97 -1.63 2.02; O -1.72 1.16 1.96; O -1.58 -2.12 -1.36; O 0.85 -0.64 -2.86; In -0.75 -2.96 0.38; O 1.12 2.34 -1.78; O -1.97 2.13 -1.27; Zn -1.73 2.64 0.61; O 1.10 -3.04 -0.70; O 0.08 3.21 0.81; O 3.10 -1.25 -0.89; Zn 0.25 -2.43 -2.46"}, "cell's_gap_eV": {"r²SCAN": 1.95, "HSE06": 3.04, "DD-PBE0": 3.79, "HISS": 3.93, "HSE06, relaxed": 3.1}, "calculated_static_permittivity_in_the_correction": 18.7, "charges": [{"charge": "+2", "starting_structures": "30, of which 7 went to another place or bonding", "film's_change": {"furthest_move": "In by 1.54 Å", "move_over_0.5_Å": "5 In, 13 O and 3 Zn", "bonds_broken": "7 In–O and 7 Zn–O", "bonds_made": "10 In–O and 4 Zn–O"}, "atoms_within_3.5_Å_xyz": "O -1.01 -0.91 0.66; W -0.06 -0.02 2.04; In -1.71 -0.14 -1.25; O 1.14 1.12 1.48; O 0.92 -1.54 2.13; O -1.67 1.17 1.99; O 1.39 1.89 -1.66; O -1.83 1.98 -1.27; In -0.58 -2.99 0.13; O -1.53 -2.19 -1.57; O 1.23 -2.75 -0.89; Zn -1.68 2.59 0.59; O 0.85 -0.72 -3.25; O -0.02 3.40 0.56", "formation_energy_eV": {"r²SCAN": 4.23, "HSE06": 4.61, "DD-PBE0": 5.31, "HISS": 5.74, "HSE06, relaxed": 4.68}, "of_which_the_images'_correction_in_r²SCAN_eV": 0.27, "a_lower_form_one_hop_away": {"hop": "the vacancy moves", "barrier_in_r²SCAN_eV": 0.53, "formation_energy_eV": {"r²SCAN": 4.04, "HSE06": 4.41, "DD-PBE0": 5.11, "HISS": 5.54, "HSE06, relaxed": 4.48}}}, {"charge": "+1", "starting_structures": "4, of which 1 gave electrons to the conduction band", "trapped_electrons": {"of_the_highest_filled_level": "In with 4 O has 19% (and gains 0.35 e), In with 5 O has 17% (and gains 0.28 e)", "closest_of_those_metals": "In–In at 3.07 Å, against 3.29 in the perfect film"}, "film's_change": {"furthest_move": "O by 0.66 Å", "move_over_0.5_Å": "1 O"}, "trapped_electrons'_Kohn–Sham_level_eV": {"r²SCAN": -1.09, "HSE06": -1.67, "DD-PBE0": -2.39, "HISS": -2.23, "HSE06, relaxed": -1.69}, "formation_energy_eV": {"r²SCAN": 4.55, "HSE06": 4.66, "DD-PBE0": 5.02, "HISS": 5.51, "HSE06, relaxed": 4.68}, "of_which_the_images'_correction_in_r²SCAN_eV": 0.08}, {"charge": "0", "starting_structures": "34, of which 2 gave electrons to the conduction band", "trapped_electrons": {"of_the_highest_filled_level": "In with 4 O has 17% (and gains 0.58 e), In with 4 O has 16% (and gains 0.53 e)", "closest_of_those_metals": "In–In at 2.82 Å, against 3.29 in the perfect film"}, "film's_change": {"furthest_move": "In by 0.31 Å"}, "atoms_within_3.5_Å_xyz": "In 1.38 0.37 -1.08; In -1.42 0.02 -1.12; W -0.13 -0.13 2.14; O 1.14 1.07 1.81; O -1.52 -1.31 1.44; O 0.94 -1.59 1.86; O -1.68 1.18 1.98; O -1.53 -2.13 -1.34; In -0.68 -2.98 0.36; O 1.09 2.31 -1.85; O -1.99 2.17 -1.28; O 1.08 -0.75 -2.95; Zn -1.77 2.73 0.59; O 0.05 3.22 0.76; O 1.15 -3.10 -0.78; Zn 0.24 -2.40 -2.48; O -3.46 -0.01 -0.46", "trapped_electrons'_Kohn–Sham_level_eV": {"r²SCAN": -1.11, "HSE06": -1.73, "DD-PBE0": -2.44, "HISS": -2.26, "HSE06, relaxed": -1.82}, "formation_energy_eV": {"r²SCAN": 3.79, "HSE06": 3.58, "DD-PBE0": 3.6, "HISS": 4.07, "HSE06, relaxed": 3.58}, "a_lower_form_one_hop_away": {"hop": "the vacancy moves", "barrier_in_r²SCAN_eV": 1.05, "formation_energy_eV": {"r²SCAN": 2.93, "HSE06": 2.65, "DD-PBE0": 2.67, "HISS": 3.02, "HSE06, relaxed": 2.64}}}], "level_(+2/0)_from_the_conduction_edge_eV": {"r²SCAN": -0.22, "HSE06": -0.52, "DD-PBE0": -0.85, "HISS": -0.84, "HSE06, relaxed": -0.55}, "that_level_with_the_lower_forms_one_hop_away_eV": {"r²SCAN": -0.56, "HSE06": -0.88, "DD-PBE0": -1.22, "HISS": -1.26, "HSE06, relaxed": -0.92}, "stable_charge_at_the_conduction_edge,_before_any_hop": {"r²SCAN": "0", "HSE06": "0", "DD-PBE0": "0", "HISS": "0", "HSE06, relaxed": "0"}, "those_methods_agree_on_it": true, "levels_with_every_charge_at_the_chosen_site_eV": {"(+2/+1)": {"r²SCAN": 0.32, "HSE06": 0.04, "DD-PBE0": -0.29, "HISS": -0.24, "HSE06, relaxed": 0.0}, "(+1/0)": {"r²SCAN": -0.77, "HSE06": -1.08, "DD-PBE0": -1.42, "HISS": -1.43, "HSE06, relaxed": -1.11}}, "correlation_energy_U_there,_the_second_electron's_level_less_the_first's_eV": {"r²SCAN": -1.09, "HSE06": -1.12, "DD-PBE0": -1.13, "HISS": -1.2, "HSE06, relaxed": -1.11}, "note_on_the_runs": "A run of rough relaxations has up to four, with the time of all and the steps of the longest.", "run_times": ["rough r²SCAN relaxations of a search, in our DFT code, 37 runs (154 to 155 atoms): 130 to 2,314 s each on 4 vCPUs (AMD EPYC, Intel Xeon).", "relaxations with a learned potential, and not DFT, 2 runs (154 atoms): 9 to 10 s each on one shared H100.", "r²SCAN relaxation and single point, in our DFT code, 5 runs (154 to 155 atoms): 239 to 995 s each on 8 vCPUs (AMD EPYC, Intel Xeon).", "single points in HSE06, DD-PBE0, HISS, with the search for lower states, in our DFT code, 4 runs (154 to 155 atoms): 47 to 177 s each on one H100.", "HSE06 relaxation and single point, in our DFT code, 4 runs (154 to 155 atoms): 22 to 98 s each on one H100.", "the molecule O₂ in each method, in our DFT code (2 atoms): 59 s on one H200.", "r²SCAN force constants by finite differences, in our DFT code (155 atoms): 252 s on 8 vCPUs (Intel Xeon).", "single points in r²SCAN, HSE06, DD-PBE0, HISS, with the search for lower states, in our DFT code (155 atoms): 126 s on one H100.", "single points in HSE06, with the search for lower states, in our DFT code (155 atoms): 41 s on one H100."]}